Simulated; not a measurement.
{"formula": "C16H17ClN2O4", "space_group": "P-1", "property": "orbital make-up of the electronic states", "method": {"name": "r²SCAN+rVV10, with Löwdin's projections of the states", "program": "our DFT code", "known_error": "In our tests on 61 crystals, our DFT code and VASP agreed within 0.05 eV on a centre and 1 point on a share nine times in ten, but another choice of orbitals often changes a share by 10 to 60% of itself, and typically moves a centre by 0.1 eV, or by 0.3 for an early metal's d and 0.7 for a metal's p."}, "notes": ["Our DFT code projects the states on free atoms' orbitals, made orthogonal by Löwdin's method, and our own script averages over energy, so counts and shares are approximate.", "A shell's centre is the mean energy of the middle 80% of its filled states, over all its element's atoms, and its marks are the means around their 10% and 90% points. Its count includes its share of the bonds, so a formally empty shell has one too.", "Energies are from the valence-band top, and states are counted down to −12 eV. A shell may have gaps between its marks, so its centre is a mean and needn't be a level. Weight in a distant band can pull a mark far out, and the centre too.", "The shares of the highest filled and the lowest empty state are means over any states that are degenerate with them. Those within 0.3 eV can differ, since a flatter band nearby can outweigh that state.", "The rest of the states lies in shells that aren't named, such as most elements' outer s, or in no orbital, as between the atoms.", "The remaining notes are on the crystal's structure and ground state.", "In a crystal of molecules, the gap in r²SCAN+rVV10 was typically 35 to 45% narrower than by G₀W₀ in our tests."], "caution": "Some of these results are doubtful; see the notes after them.", "values": {"filled_shells": {"C 2p": {"electrons_per_atom": 2.7, "centre_eV": -5.17, "lower_mark_eV": -9.4, "upper_mark_eV": -1.6}, "H 1s": {"electrons_per_atom": 0.7, "centre_eV": -5.54, "lower_mark_eV": -10.1, "upper_mark_eV": -2.9}, "O 2p": {"electrons_per_atom": 4.4, "centre_eV": -4.3, "lower_mark_eV": -8.4, "upper_mark_eV": -1.5}, "N 2p": {"electrons_per_atom": 3.1, "centre_eV": -4.84, "lower_mark_eV": -10.1, "upper_mark_eV": -1.1}, "Cl 3p": {"electrons_per_atom": 5.1, "centre_eV": -3.18, "lower_mark_eV": -6.5, "upper_mark_eV": -1.5}}, "shares_within_0.3_eV_of_the_valence_band_top_percent": {"C 2p": 68, "N 2p": 16, "Cl 3p": 12, "O 2p": 1, "H 1s": 1, "the rest": 1}, "shares_within_0.3_eV_of_the_conduction_band_bottom_percent": {"C 2p": 47, "N 2p": 28, "O 2p": 19, "H 1s": 2, "the rest": 4}, "shares_of_the_highest_filled_state_percent": {"C 2p": 69, "Cl 3p": 16, "N 2p": 13, "H 1s": 1, "the rest": 1}, "shares_of_the_lowest_empty_state_percent": {"C 2p": 53, "O 2p": 21, "N 2p": 19, "H 1s": 2, "the rest": 5}}, "structure": {"cell": {"a": 6.564, "b": 10.293, "c": 12.33, "alpha": 109.58, "beta": 100.84, "gamma": 99.03}, "sites": [["C", "2i", -0.0058, 0.1948, 0.2598], ["C", "2i", 0.0731, 0.2472, 0.7977], ["C", "2i", 0.0912, 0.6949, 0.0314], ["C", "2i", 0.101, 0.7797, 0.1486], ["C", "2i", 0.0996, 0.1675, 0.6862], ["C", "2i", 0.1109, 0.6297, 0.4495], ["C", "2i", 0.2254, 0.2723, 0.2967], ["C", "2i", 0.2576, 0.7182, 0.9805], ["C", "2i", 0.2824, 0.8901, 0.214], ["C", "2i", 0.2886, 0.2409, 0.679], ["C", "2i", 0.3023, 0.7514, 0.4877], ["C", "2i", 0.3883, 0.2007, 0.5801], ["C", "2i", 0.436, 0.8279, 0.0477], ["C", "2i", 0.4497, 0.9147, 0.1639], ["C", "2i", 0.4438, 0.4416, 0.2521], ["C", "2i", 0.4403, 0.5335, 0.1783], ["H", "2i", -0.0029, 0.0707, 0.6186], ["H", "2i", 0.0247, 0.8795, 0.6949], ["H", "2i", 0.0577, 0.8659, 0.8361], ["H", "2i", 0.0481, 0.3905, 0.0202], ["H", "2i", -0.001, 0.6606, 0.5028], ["H", "2i", 0.0276, 0.599, 0.3563], ["H", "2i", 0.1082, 0.7318, 0.7166], ["H", "2i", 0.1583, 0.5384, 0.4631], ["H", "2i", 0.2476, 0.6522, 0.8895], ["H", "2i", 0.2845, 0.3312, 0.393], ["H", "2i", 0.2613, 0.8508, 0.4893], ["H", "2i", 0.2948, 0.9573, 0.3052], ["H", "2i", 0.328, 0.2004, 0.2689], ["H", "2i", 0.3025, 0.5801, 0.1815], ["H", "2i", 0.4037, 0.7692, 0.5747], ["H", "2i", 0.4253, 0.4673, 0.0856], ["H", "2i", 0.41, -0.0001, 0.7856], ["O", "2i", 0.2454, 0.3735, 0.2388], ["O", "2i", 0.3058, 0.0972, 0.4887], ["O", "2i", 0.397, 0.5704, 0.6882], ["O", "2i", 0.4236, 0.7124, 0.3991], ["N", "2i", 0.2369, 0.3622, 0.8554], ["N", "2i", 0.3659, 0.3568, 0.783], ["Cl", "2i", 0.3545, 0.1421, 0.0152]], "relaxed_in": "r²SCAN+rVV10", "starting_structure": "a measured one from the Crystallography Open Database"}, "ground_state": {"method": "r²SCAN+rVV10", "program": "our DFT code", "energy_above_hull_meV_per_atom": 238, "magnetic_order": "none"}, "notes_on_the_results": {"notes": ["What a shell has below the lowest energy that is counted, as in the 2s bands of N, O and F, is left out, so its count can be short. That limit may run through a band here, so the marks and centres of H 1s and N 2p may depend on it.", "The remaining notes are on the crystal's structure and ground state.", "Its volume ends 9% smaller and its cell's a ends 6% shorter than in the measured structure from which it began. The calculation leaves out thermal and zero-point expansion."]}, "run_times": {"this_property": ["Our DFT code, r²SCAN+rVV10 single point with density of states (80 atoms, 36 k-points, 270-point k-mesh for the density of states): 6.5 min on 16 vCPUs (Intel Xeon)."]}}